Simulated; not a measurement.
{"material": "amorphous SiO₂/largely crystalline HfO₂ with an oxide layer of 50% In and 50% Nb", "family": "dipole layers between amorphous silica and largely crystalline hafnia", "design": {"dopant": "Nb", "codopant": "In", "share": 50}, "added_cations_1e14_per_cm2": {"In": 3.63, "Nb": 3.63}, "method": "Learned potentials made this structure. NEP89 quenched the two films, and PET-MAD relaxed them, and then, with every mass set to 25 u, melted the middle of the stack at 5000 K, held it at 3200 K for 4.5 ps, cooled it to 1400 K in 9 ps and then to 100 K, and relaxed it. r²SCAN at 500 eV (PAW, Γ point, dipole correction) then relaxed it for up to 12 steps, towards 0.12 eV/Å. Atoms tagged 0 stayed where the potentials put them, and those tagged 2 moved as one body. The undoped stacks' and crystalline oxides' values were calculated beforehand in the DFT code, with the same PAW files. A threshold shift is the vacuum step of a blank, which is the same stack with a layer of HfO₂, less this stack's.", "check_against_measurements": "This method missed its check: for six elements, differences between mean shifts were 0.32 V off, where 0.25 was allowed and predicting no change gives 0.44. That supports a large change's direction, and not its size. The other quantities are unchecked. No measured shift was compared for In. No measured shift was compared for Nb.", "limits": "There is no silicon channel, gate metal or fixed charge, and the layer was put at the interface by hand. The potentials have no explicit long-range electrostatics. PET-MAD's energies favour large dipoles more than r²SCAN's do, so it probably exaggerates differences between layers. The slab's free faces can set its gap. The melt's height is fixed by an assumed volume for each oxide, which the added thickness mostly repeats.", "note": "This is one small glass. Its step scatters from glass to glass by 0.6 to 1.2 V, depending on the layer, so only the mean of many is a prediction. A state's shares are as the DFT code divides it among the atoms, and another division would give other shares.", "zero_of_the_shifts": "The blank only adds HfO₂ to HfO₂, which should shift nothing, yet its vacuum step lies 0.26 ± 0.05 V from that of the stack with no layer, for an unknown cause. So the zero of these shifts is unsure by about that much, and those from the blank were mostly more negative than the measured ones. This layer's mean shift is negative from the blank and positive from the stack with no layer, so the calculation doesn't show which way it moves a threshold.", "threshold_shift_of_all_cells_V": {"mean": -0.036, "standard_error": 0.068, "cells": 126, "mean_from_the_stack_with_no_layer": 0.229}, "r2SCAN": {"vacuum_step_hafnia_less_silica_eV": -0.531, "slab_gap_eV": 2.301, "highest_filled_state_shares": {"O": 0.95, "Si": 0.0, "Hf": 0.05, "Nb": 0.0, "In": 0.0}, "lowest_empty_state_shares": {"O": 0.47, "Si": 0.03, "Hf": 0.01, "Nb": 0.05, "In": 0.45}, "threshold_shift_V": -1.164, "largest_force_left_eV_per_angstrom": 0.195, "dopants": {"In": {"effective_coordination_number": 4.39, "oxygen_bond_angstrom": 2.11, "share_of_its_oxygens_on_Si": 0.33, "share_of_its_oxygens_on_Hf": 0.33}, "Nb": {"effective_coordination_number": 4.87, "oxygen_bond_angstrom": 1.936, "share_of_its_oxygens_on_Si": 0.05, "share_of_its_oxygens_on_Hf": 0.58}}, "Si_O_Si_bridges": 46, "oxygens_on_one_Si": 4, "O_O_bonds": 0}, "structure_from_the_learned_potentials": {"cell_angstrom": [10.5, 10.5, 29.0], "elements": "O O O O O Si Si O O O O O O O Si O O Si O O O Si Si Si Si O O Si O O O Si O Si O O O O O O O Si O O O Si O Si O O Si Si O O Si O Si O O Si Si O O O Si O Si O O Si O Si O O O O Hf Hf O Hf Hf O O O O O O O O Hf O O Hf Hf O Hf O Hf Hf O O O Hf O Hf Hf O Hf O Hf O O O O Hf O Hf Hf O Hf O Hf O Hf O O O O O O O O O O O O O O O Hf Hf Hf O O O O Nb O In In O Nb O O O In Nb O O In O O O O O O O Nb", "tags": "000100001100000111100001011101001111100100100110101111101101001110011110211212212211111222212122211111211222112122121222111211122212112221212112111111111111111111111111", "positions_angstrom": [[8.595, 2.858, 5.011], [7.49, 2.323, 7.321], [4.572, 2.184, 7.605], [5.496, 6.413, 11.748], [8.938, 7.068, 8.262], [7.246, 3.088, 5.912], [4.482, 1.883, 6.016], [7.182, 4.684, 6.195], [9.671, 4.69, 11.423], [4.872, 10.41, 9.204], [0.291, 10.341, 7.675], [3.583, 8.041, 5.559], [9.866, 8.601, 5.969], [5.073, 6.066, 6.123], [10.054, 2.414, 5.613], [8.937, 8.724, 12.164], [1.492, 4.499, 11.65], [4.846, 1.532, 9.041], [3.722, 2.181, 10.024], [5.875, 2.416, 5.332], [7.478, 7.368, 6.161], [3.532, 6.531, 6.163], [8.811, 2.454, 8.243], [4.092, 6.516, 10.927], [6.568, 6.095, 6.698], [8.712, 3.725, 9.193], [2.531, 9.99, 10.262], [3.82, 2.224, 11.63], [2.935, 6.519, 7.684], [3.495, 5.376, 9.831], [10.207, 0.818, 5.275], [3.209, 9.513, 6.147], [3.898, 3.699, 12.229], [10.366, 8.66, 11.393], [0.942, 9.574, 12.208], [5.325, 1.546, 12.023], [9.038, 1.153, 9.175], [2.65, 5.409, 5.349], [6.499, 6.269, 8.319], [6.274, 2.011, 9.635], [4.184, 0.282, 5.771], [2.167, 3.931, 5.89], [0.904, 5.512, 9.345], [8.343, 9.506, 7.788], [10.048, 2.59, 7.223], [7.638, 6.86, 9.324], [7.287, 9.889, 16.692], [9.527, 10.202, 8.685], [7.686, 5.701, 10.438], [0.786, 3.398, 5.187], [2.717, 4.758, 12.648], [2.426, 10.161, 11.885], [10.051, 9.315, 9.935], [4.033, 7.912, 10.031], [0.474, 5.517, 10.919], [2.064, 4.099, 7.525], [3.648, 9.318, 9.296], [3.599, 9.476, 12.71], [1.741, 9.798, 5.551], [8.34, 4.248, 10.663], [8.673, 8.107, 6.993], [3.147, 9.31, 7.749], [3.109, 6.299, 12.276], [6.371, 8.936, 12.643], [7.509, 9.149, 11.512], [3.262, 2.797, 5.486], [2.335, 5.307, 8.595], [7.314, 8.245, 10.15], [7.598, 3.057, 11.525], [6.762, 1.705, 11.141], [7.444, 7.135, 15.089], [0.245, 10.005, 6.085], [3.894, 2.763, 23.922], [6.815, 0.923, 18.792], [4.416, 1.891, 17.918], [1.453, 2.762, 23.983], [8.606, 0.935, 19.895], [2.602, 4.511, 23.557], [9.102, 8.011, 21.968], [0.885, 9.803, 18.794], [0.014, 6.261, 22.458], [9.143, 9.766, 23.919], [2.278, 6.714, 16.152], [2.479, 6.292, 20.077], [9.766, 8.742, 18.135], [4.94, 9.773, 20.135], [4.473, 9.954, 17.329], [9.142, 2.766, 23.921], [6.701, 2.763, 23.976], [2.601, 1.011, 23.556], [6.382, 1.014, 22.158], [7.066, 0.68, 14.14], [7.848, 4.513, 23.55], [3.45, 4.616, 19.852], [1.453, 9.76, 23.981], [0.016, 2.763, 22.453], [9.105, 1.02, 21.965], [0.975, 2.659, 18.654], [3.651, 1.031, 19.871], [7.659, 6.185, 20.059], [9.911, 6.631, 16.979], [5.001, 6.304, 20.348], [2.602, 8.01, 23.559], [0.016, 4.628, 15.55], [8.56, 8.176, 16.382], [5.264, 6.264, 22.448], [6.378, 4.514, 22.159], [7.849, 8.012, 23.551], [10.163, 6.271, 20.263], [6.224, 2.856, 18.504], [3.854, 1.014, 21.971], [7.369, 2.275, 16.645], [6.702, 6.264, 23.974], [3.895, 9.766, 23.928], [8.906, 7.912, 19.826], [3.853, 8.017, 21.972], [3.427, 7.994, 19.884], [7.851, 1.014, 23.548], [1.13, 1.012, 22.167], [0.017, 9.761, 22.452], [2.183, 8.319, 18.205], [8.987, 4.582, 19.831], [5.051, 2.648, 20.299], [5.264, 2.763, 22.45], [2.438, 9.815, 15.975], [9.54, 2.169, 15.091], [10.329, 2.889, 20.335], [1.128, 4.514, 22.171], [1.455, 6.261, 23.989], [3.898, 6.264, 23.925], [10.19, 9.719, 20.401], [6.703, 9.764, 23.976], [10.023, 4.063, 18.074], [2.397, 9.774, 20.264], [9.099, 4.519, 21.966], [3.851, 4.517, 21.969], [9.143, 6.262, 23.93], [7.43, 4.645, 17.959], [1.13, 8.008, 22.17], [6.218, 9.537, 18.475], [5.264, 9.764, 22.453], [6.16, 6.157, 18.707], [7.682, 9.546, 20.014], [6.38, 8.014, 22.16], [9.356, 9.738, 15.337], [2.296, 4.339, 14.132], [3.443, 8.341, 16.541], [4.724, 7.657, 18.15], [8.736, 3.802, 16.451], [0.924, 2.953, 14.681], [1.851, 2.218, 16.355], [3.379, 1.026, 16.537], [7.786, 2.881, 19.887], [4.904, 4.559, 18.412], [7.364, 7.767, 18.102], [5.931, 7.159, 13.662], [0.943, 5.64, 16.889], [2.147, 0.878, 18.386], [0.342, 7.099, 11.313], [5.167, 10.416, 13.609], [1.966, 4.524, 18.128], [4.298, 1.208, 14.981], [7.484, 0.268, 11.24], [2.603, 1.305, 12.223], [4.61, 8.065, 15.088], [10.054, 1.049, 18.457], [2.478, 2.788, 20.026], [8.192, 0.712, 15.526]]}, "structure_after_r2SCAN": {"cell_angstrom": [10.5, 10.5, 29.0], "elements": "O O O O O Si Si O O O O O O O Si O O Si O O O Si Si Si Si O O Si O O O Si O Si O O O O O O O Si O O O Si O Si O O Si Si O O Si O Si O O Si Si O O O Si O Si O O Si O Si O O O O Hf Hf O Hf Hf O O O O O O O O Hf O O Hf Hf O Hf O Hf Hf O O O Hf O Hf Hf O Hf O Hf O O O O Hf O Hf Hf O Hf O Hf O Hf O O O O O O O O O O O O O O O Hf Hf Hf O O O O Nb O In In O Nb O O O In Nb O O In O O O O O O O Nb", "tags": "000100001100000111100001011101001111100100100110101111101101001110011110211212212211111222212122211111211222112122121222111211122212112221212112111111111111111111111111", "positions_angstrom": [[8.595, 2.858, 5.011], [7.49, 2.323, 7.321], [4.572, 2.184, 7.605], [5.499, 6.325, 11.544], [8.938, 7.068, 8.262], [7.246, 3.088, 5.912], [4.482, 1.883, 6.016], [7.182, 4.684, 6.195], [9.691, 4.566, 11.402], [4.778, 10.495, 9.28], [0.291, 10.341, 7.675], [3.583, 8.041, 5.559], [9.866, 8.601, 5.969], [5.073, 6.066, 6.123], [10.054, 2.414, 5.613], [8.85, 8.75, 12.082], [1.442, 4.56, 11.872], [4.782, 1.614, 9.081], [3.65, 2.317, 10.028], [5.875, 2.416, 5.332], [7.478, 7.368, 6.161], [3.532, 6.531, 6.163], [8.811, 2.454, 8.243], [4.072, 6.551, 10.83], [6.568, 6.095, 6.698], [8.673, 3.739, 9.168], [2.361, 10.08, 10.155], [3.743, 2.294, 11.648], [2.935, 6.519, 7.684], [3.489, 5.368, 9.808], [10.207, 0.818, 5.275], [3.209, 9.513, 6.147], [3.82, 3.746, 12.337], [10.304, 8.662, 11.379], [0.849, 9.621, 12.166], [5.222, 1.579, 11.933], [9.065, 1.161, 9.173], [2.65, 5.409, 5.349], [6.499, 6.269, 8.319], [6.222, 2.102, 9.621], [4.184, 0.282, 5.771], [2.167, 3.931, 5.89], [0.939, 5.474, 9.43], [8.343, 9.506, 7.788], [10.048, 2.59, 7.223], [7.642, 6.869, 9.304], [7.218, 9.958, 16.082], [9.527, 10.202, 8.685], [7.79, 5.756, 10.451], [0.786, 3.398, 5.187], [2.762, 4.92, 12.741], [2.293, 10.273, 11.782], [10.032, 9.272, 9.897], [3.938, 7.969, 10.006], [0.444, 5.504, 10.983], [2.064, 4.099, 7.525], [3.564, 9.394, 9.309], [3.538, 9.606, 12.464], [1.741, 9.798, 5.551], [8.318, 4.244, 10.647], [8.673, 8.107, 6.993], [3.147, 9.31, 7.749], [3.129, 6.405, 12.216], [6.289, 8.913, 12.401], [7.464, 9.21, 11.36], [3.262, 2.797, 5.486], [2.335, 5.307, 8.595], [7.284, 8.28, 10.025], [7.529, 3.098, 11.515], [6.678, 1.743, 11.134], [7.563, 6.868, 14.715], [0.245, 10.005, 6.085], [3.715, 2.901, 23.245], [6.66, 1.076, 18.11], [4.244, 2.122, 17.27], [1.274, 2.9, 23.306], [8.452, 1.087, 19.222], [2.423, 4.649, 22.88], [8.923, 8.149, 21.291], [0.745, 9.944, 18.154], [-0.165, 6.399, 21.781], [8.964, 9.904, 23.241], [2.422, 6.939, 15.405], [2.327, 6.426, 19.332], [9.702, 8.73, 17.53], [4.789, 9.93, 19.491], [4.332, 10.198, 16.757], [8.963, 2.904, 23.244], [6.522, 2.902, 23.298], [2.422, 1.149, 22.879], [6.203, 1.152, 21.48], [7.018, 0.779, 13.641], [7.669, 4.651, 22.872], [3.309, 4.748, 19.16], [1.274, 9.898, 23.304], [-0.164, 2.901, 21.775], [8.926, 1.158, 21.288], [0.793, 2.808, 17.916], [3.504, 1.183, 19.2], [7.492, 6.298, 19.453], [10.2, 6.807, 16.075], [4.828, 6.451, 19.678], [2.422, 8.148, 22.881], [-0.219, 4.717, 14.658], [8.619, 8.267, 15.833], [5.085, 6.402, 21.771], [6.199, 4.652, 21.482], [7.67, 8.15, 22.873], [9.997, 6.391, 19.591], [6.109, 3.01, 17.83], [3.675, 1.152, 21.294], [7.339, 2.481, 16.03], [6.523, 6.402, 23.297], [3.716, 9.904, 23.251], [8.738, 8.009, 19.207], [3.674, 8.155, 21.294], [3.295, 8.126, 19.228], [7.672, 1.152, 22.871], [0.951, 1.15, 21.49], [-0.162, 9.899, 21.774], [2.113, 8.524, 17.506], [8.85, 4.703, 19.131], [4.875, 2.798, 19.629], [5.085, 2.901, 21.772], [2.413, 9.99, 15.235], [9.434, 2.173, 14.34], [10.151, 2.999, 19.623], [0.949, 4.652, 21.494], [1.276, 6.399, 23.312], [3.718, 6.402, 23.248], [10.017, 9.886, 19.726], [6.524, 9.902, 23.299], [9.865, 4.181, 17.34], [2.224, 9.904, 19.602], [8.92, 4.657, 21.289], [3.672, 4.655, 21.291], [8.964, 6.401, 23.253], [7.318, 4.819, 17.335], [0.951, 8.146, 21.492], [6.107, 9.667, 17.819], [5.084, 9.902, 21.776], [6.037, 6.308, 18.072], [7.539, 9.693, 19.333], [6.201, 8.152, 21.482], [9.352, 9.85, 14.841], [2.305, 4.629, 14.256], [3.352, 8.546, 15.946], [4.648, 7.859, 17.529], [8.56, 4.137, 15.697], [0.757, 3.02, 13.944], [1.627, 2.318, 15.675], [3.226, 1.235, 15.916], [7.615, 3.028, 19.239], [4.787, 4.718, 17.74], [7.3, 7.862, 17.478], [6.037, 7.108, 13.392], [1.097, 5.66, 15.863], [1.984, 1.019, 17.72], [0.26, 7.084, 11.356], [5.132, 10.27, 13.558], [1.865, 4.659, 17.306], [4.232, 1.472, 14.432], [7.428, 0.312, 11.074], [2.404, 1.438, 12.143], [4.813, 8.35, 14.653], [9.875, 1.141, 17.737], [2.297, 2.956, 19.293], [8.178, 0.86, 14.999]]}, "run_times": ["melt and quench of 2 cells with the learned potential PET-MAD, 64 runs (168 atoms): 4,223 to 6,777 s each on 4 vCPUs (AMD EPYC).", "r²SCAN relaxation, 127 runs (168 atoms): 143 to 1,041 s each on 16 vCPUs (AMD EPYC, Intel Xeon).", "HSE06 single point, 4 runs (168 atoms): 606 to 761 s each on 16 vCPUs (AMD EPYC, Intel Xeon)."]}